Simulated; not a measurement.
{"formula": "LaGeSbO6", "space_group": "P312", "property": "lattice thermal conductivity", "of": {"temperature_K": 300}, "method": {"name": "the phonons' Boltzmann equation with three-phonon, four-phonon and isotope scattering, and wave-like tunnelling between branches, on forces from r²SCAN", "program": "The DFT code, phono3py 4.13 and FourPhonon 1.3, with our own scripts for the force constants", "known_error": "In our test of r²SCAN near 300 K on 44 crystals that are bonded in three dimensions, it lay typically 13% above single crystals' measured values and 50% above polycrystals', and one in ten was off by a factor of 2."}, "notes": ["The crystal is taken as perfectly ordered, and any mixing of its elements on one kind of site, as in a solid solution, would usually lower the conductivity, and greatly if their masses differ widely.", "The conductivity is a mean over directions, for the perfect lattice as it is at 0 K, whether or not that survives to this temperature.", "The force constants were fitted to the forces in 158 randomly displaced supercells, with Born charges found by perturbation theory with r²SCAN.", "The strongest bonds set the cubic forces' share, which says little of a loosely held atom.", "The carriers' medians are weighted by the heat that each mode carries, and that of the free path needn't be the product of the other two. These medians follow whichever modes still carry the heat, so more scattering can raise them.", "Branches are counted from the lowest at each wavevector.", "The phonons' mesh has 1,089 wavevectors, and a listed mode's share of the heat is that of all its equivalent wavevectors together. The modes nearest Γ also stand for the longer waves that the mesh misses, so their shares, and those of the lowest frequencies, depend on the mesh.", "Tunnelling between branches is in the conductivity, and is left out of the shares of the heat and of the medians.", "Wavevectors q are in the reciprocal axes of the conventional cell.", "The values leave out spin–orbit coupling.", "The remaining notes are on the crystal's structure and ground state.", "The gap in r²SCAN is typically 20 to 30% too narrow, by our tests."], "caution": "Some of these results are doubtful; see the notes after them.", "structure": {"cell": {"a": 5.127, "c": 5.246}, "sites": [["La", "1a", 0, 0, 0], ["Ge", "1d", "1/3", "2/3", 0.5], ["Sb", "1f", "2/3", "1/3", 0.5], ["O", "6l", 0.0116, 0.3803, 0.2933]], "relaxed_in": "r²SCAN", "starting_structure": "a calculated one, made by putting other elements into a structure from the Materials Project or the Crystallography Open Database and relaxing it with the learned potential PET-OMat"}, "values": {"conductivity_W_per_m_K": 9.2, "conductivity_by_axis_W_per_m_K": {"a": 10, "b": 10, "c": 7.6}, "isotopically_pure_conductivity_W_per_m_K": 9.3, "conductivity_in_100_nm_grains_W_per_m_K": 6.3, "conductivity_by_axis_within_one_100_nm_grain_W_per_m_K": {"a": 7.0, "b": 7.0, "c": 5.0}, "frequency_below_which_heat_is_carried_in_100_nm_grains_cm-1": {"50%": 85, "90%": 300}, "percent_of_heat_by_the_lowest_three_branches_in_100_nm_grains": 66, "lattice_thermal_diffusivity_mm2_per_s": 4.0, "isochoric_heat_capacity_MJ_per_m3_K": 2.32, "heat_carriers": {"median_free_path_nm": 30, "median_speed_km_per_s": 3.1, "median_lifetime_ps": 10, "percent_of_heat_capacity_that_carries_half_the_heat": 1.8}, "frequency_below_which_heat_is_carried_cm-1": {"50%": 72, "90%": 229}, "percent_of_heat_by_frequency_cm-1": {"0 to 50": 28, "50 to 100": 42, "100 to 150": 11, "150 to 200": 6, "200 to 250": 3, "250 to 300": 2, "300 to 350": 3, "over 350": 3}, "percent_of_heat_by_branch": {"1": 23, "2": 24, "3": 29, "4": 3, "5": 2, "6": 3, "7 to 27": 16}, "modes_that_carry_the_most_heat": [{"branch": 3, "at": "q = (1/11, 0, 0)", "equivalent_wavevectors": 6, "frequency_cm-1": 47, "speed_km_per_s": 6.7, "lifetime_ps": 48, "percent_of_heat": 7.8}, {"branch": 2, "at": "q = (1/11, 0, 1/9)", "equivalent_wavevectors": 12, "frequency_cm-1": 34, "speed_km_per_s": 3.7, "lifetime_ps": 44, "percent_of_heat": 3.9}, {"branch": 1, "at": "q = (1/11, 0, 1/9)", "equivalent_wavevectors": 12, "frequency_cm-1": 30, "speed_km_per_s": 3.8, "lifetime_ps": 36, "percent_of_heat": 3.4}, {"branch": 3, "at": "q = (0, 0, 1/9)", "equivalent_wavevectors": 2, "frequency_cm-1": 40, "speed_km_per_s": 5.5, "lifetime_ps": 77, "percent_of_heat": 3.3}, {"branch": 3, "at": "q = (1/11, 0, 1/9)", "equivalent_wavevectors": 12, "frequency_cm-1": 60, "speed_km_per_s": 6.1, "lifetime_ps": 14, "percent_of_heat": 3.3}, {"branch": 3, "at": "q = (1/11, 1/11, 0)", "equivalent_wavevectors": 6, "frequency_cm-1": 79, "speed_km_per_s": 6.2, "lifetime_ps": 18, "percent_of_heat": 1.9}, {"branch": 2, "at": "q = (1/11, 0, 0)", "equivalent_wavevectors": 6, "frequency_cm-1": 27, "speed_km_per_s": 4.0, "lifetime_ps": 32, "percent_of_heat": 1.8}, {"branch": 3, "at": "q = (2/11, 0, 1/9)", "equivalent_wavevectors": 12, "frequency_cm-1": 94, "speed_km_per_s": 4.9, "lifetime_ps": 10.0, "percent_of_heat": 1.2}], "heat_capacity_weighted_anharmonic_linewidth_percent_of_frequency": 1.2, "cubic_forces_at_classical_thermal_displacements_percent_of_harmonic": 13, "four_phonon_percent_of_heat_carrying_phonons_scattering": 4, "tunnelling_percent_of_conductivity": 2}, "ground_state": {"method": "r²SCAN", "program": "dft", "energy_above_hull_meV_per_atom": 0, "magnetic_order": "none"}, "notes_on_the_results": {"notes": ["The conductivity would be 4% higher without four-phonon scattering, and 1% higher in the relaxation-time approximation.", "Our own correction for the longest sound waves, which phono3py's mesh samples poorly, gives 11% of the conductivity.", "The grains' walls are taken to scatter every phonon. The conductivity in grains includes 0.23 W/(m K) of tunnelling, which was calculated again with the walls' scattering added to the modes' widths. The values by axis within one grain include tunnelling.", "By the fitted force constants, the lowest optical mode at Γ is 121 cm⁻¹, moving the atoms mostly perpendicular to c, with 67% of its kinetic energy on La, 13% on O and 13% on Sb; and the lowest mode of the waves that double the cell, at L, is 36 cm⁻¹, moving the atoms mostly perpendicular to c, with 58% of its kinetic energy on La, 18% on Sb and 16% on O. Under 40 cm⁻¹ the fit can be off by tens of cm⁻¹, and can hide a weak instability. A mode can be low because its atoms are heavy, so these shares needn't show which atom is held most loosely.", "A separate calculation of its harmonic spectrum, by frozen waves, found no imaginary mode at its own wavevectors."]}, "run_times": {"this_property": ["Drawing of randomly displaced supercells: 1 s on 4 vCPUs (Intel Xeon).", "r²SCAN single point, 160 runs: from 10 s (27 atoms, 12 k-points) to 27 s (45 atoms, 9 k-points) on 4 vCPUs, summing to 44 min.", "r²SCAN single point, 2 runs (45 atoms, 12 k-points): 10 s each on 16 vCPUs (AMD EPYC).", "r²SCAN DFPT permittivity and Born charges with their ground state (9 atoms, 81 k-points, further k-points of its own for the field's response): 17 s on 4 vCPUs (AMD EPYC).", "phono3py and FourPhonon, phonon Boltzmann transport with three-phonon scattering and randomly sampled four-phonon processes, after a fit of force constants to given forces (9 atoms, 1,089 three-phonon q-points): 5.0 min on 16 vCPUs (AMD EPYC).", "Together these used 4.4 vCPU-hours."]}}